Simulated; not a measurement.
{"formula": "Sr4Pd4Si", "space_group": "P4_2/n", "property": "Bader charges", "method": {"name": "r²SCAN, with Bader's analysis of the density", "program": "our DFT code", "known_error": "In our tests on over 100 crystals, our DFT code's and VASP's mean charges of an element differed by 0.01 e in the median, and by about 0.3 e at most, in perchlorates, where our DFT code's match a calculation with all the electrons."}, "notes": ["A Bader charge is not an oxidation state: in a salt it's usually smaller, and in an alloy it also counts how the atoms share the space.", "Our own script averages the atoms' charges, and gives any maximum of the density on a bond between two like atoms of a non-metal or metalloid to those atoms.", "Electrons between the atoms, as in an electride, count as an atom's unless the density has a maximum there."], "values": {"mean_charges_e": {"Sr": 1.3, "Pd": -1.44, "Si": 0.58}, "mean_basin_volumes_Å3": {"Sr": 21.8, "Pd": 34.1, "Si": 16.8}}, "structure": {"origin_choice": 2, "cell": {"a": 8.87, "c": 6.111}, "sites": [["Sr", "8g", 0.0314, 0.6872, 0.1093], ["Pd", "8g", 0.0369, 0.366, 0.3972], ["Si", "2a", 0.25, 0.25, 0.25]], "relaxed_in": "r²SCAN", "starting_structure": "a calculated one from the Alexandria database"}, "ground_state": {"method": "r²SCAN", "program": "our DFT code", "energy_above_hull_meV_per_atom": 73, "magnetic_order": "none"}, "run_times": {"this_property": ["Our DFT code, r²SCAN single point with Bader charges (18 atoms, 180 k-points): 26 s on 16 vCPUs (Intel Xeon)."]}}